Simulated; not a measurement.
{"material": "amorphous In₃₃Zn₂₉Ga₂₅Sn₁₃ oxide", "family": "amorphous oxide semiconductors", "design": {"base": "In", "second": "Zn", "second_percent": 29, "third": "Ga", "third_percent": 25, "fourth": "Sn", "fourth_percent": 13}, "nominal_atomic_percent": {"Ga": 10.33, "In": 13.64, "O": 58.68, "Sn": 5.37, "Zn": 11.98}, "method": "One cell of this glass, which learned potentials quenched from the melt and DFT then relaxed. One cell's values scatter about the glass's. Springs kept the hot anions from pairing. So fast a quench leaves more disorder than a real glass has, and the composition may really crystallise or unmix. VASP then calculated the cells in r²SCAN+rVV10 at one k-point, without spin. A cell counts as relaxed if no force is over 0.15 eV/Å. A learned potential proposes how the ions follow a strain or a field, and directions in which it slides are pinned. That can leave one cell's modulus a fifth too high. The moduli are Voigt's averages, an upper bound. Neighbours are counted within 1.32 times the cation's usual distance to its three nearest anions, and their means are over the cations. The mean bond length averages each kind of bond's median. The formation energy is from the elements' crystals and molecules, whose runs had their own cutoff and k-meshes, with no correction. The electrons' responses are plain r²SCAN's. The spectrum is of independent electrons on a finer mesh, with the empty bands raised by HSE06's shift. Tauc's line is fitted where α is 30,000 to 200,000 per cm, and no gap is given where it ends well below the cells' lowest transitions. The index is at 633 nm, from ε∞ in a finite field, with that spectrum's dispersion.", "check_against_measurements": {"summary": "Against measurements on dense films and bulk glasses of oxides and oxynitrides, this method's mean error, and its root-mean-square error in a change, were: density 1% low and 5% (45 cases); Young's modulus 18% low and 21% (29 cases); index 1% high and 3% (34 cases); dielectric constant κ 3% low and 37% (76 cases); Tauc gap 13% low and 23% (31 cases, and 1 with no value). Over amorphous materials of all sorts, they were 1% high and 2% for 50 bond lengths, and 1% high and 13% for 53 coordination numbers. No formation energy or thermal conductivity was compared.", "properties": {"density": {"bar": "met", "least_change_taken_as_resolved": "12%"}, "Young's modulus": {"bar": "missed, with an error in a change of 21% (23% among films), against a bar of 11% and 64% for predicting no change", "least_change_taken_as_resolved": "26%"}, "refractive index": {"bar": "missed, with an error in a change of 4.1% among films, against a bar of 3.5% and 19% for predicting no change", "least_change_taken_as_resolved": "7%"}, "dielectric constant κ": {"bar": "missed, with an error in a change of 37% (45% among films), against a bar of 15% and 90% for predicting no change", "least_change_taken_as_resolved": "57%"}, "mean bond length": {"bar": "missed, with an error in a change of 2.7% among films, against a bar of 2% and 22% for predicting no change", "least_change_taken_as_resolved": "4%"}, "mean coordination number": {"bar": "missed, with an error in a change of 13% (15% among films), against a bar of 10% and 69% for predicting no change", "least_change_taken_as_resolved": "17%"}}}, "atoms_in_the_cell": {"Ga": 11, "In": 13, "O": 60, "Sn": 6, "Zn": 12}, "density_g_per_cm3": 6.31, "youngs_modulus_gpa": 120.547, "mean_coordination": 5.024, "mean_bond_length_angstrom": 2.046, "formation_energy_ev_per_atom": -1.792, "bulk_modulus_gpa": 119.77, "shear_modulus_gpa": 45.242, "failures": [], "structure_from_the_learned_potential": {"cubic_cell_side_angstrom": 10.766, "positions_angstrom": {"Ga": [[8.598, 2.933, 4.686], [10.091, 8.192, 9.877], [5.877, 5.718, 8.234], [6.395, 3.025, 10.262], [9.739, 3.005, 8.079], [2.114, 8.491, 0.159], [6.329, 4.409, 2.63], [9.722, 5.638, 3.086], [6.763, 9.53, 5.83], [3.673, 2.281, 9.346], [1.031, 0.775, 1.074]], "In": [[0.399, 8.534, 2.771], [0.974, 2.531, 3.871], [4.236, 4.244, 5.1], [3.798, 0.541, 6.146], [0.609, 3.879, 0.498], [6.049, 1.375, 3.957], [9.026, 0.151, 3.223], [4.913, 6.866, 0.962], [6.648, 2.683, 7.21], [6.997, 8.381, 2.773], [2.904, 5.343, 9.115], [7.112, 6.161, 5.176], [4.0, 8.101, 4.53]], "O": [[10.196, 9.341, 4.545], [3.246, 9.14, 6.229], [4.971, 0.941, 1.7], [7.038, 4.134, 0.955], [6.741, 4.16, 8.798], [7.23, 10.159, 4.136], [2.195, 4.07, 2.073], [8.365, 6.872, 3.427], [0.557, 6.535, 3.061], [8.849, 6.618, 6.205], [5.666, 5.171, 6.43], [0.348, 8.203, 0.582], [7.422, 1.652, 5.554], [4.568, 3.355, 0.008], [0.456, 1.858, 7.782], [4.533, 10.725, 4.253], [0.088, 10.511, 2.318], [8.666, 3.648, 6.596], [2.119, 3.884, 5.189], [2.306, 9.169, 3.595], [5.865, 9.617, 10.185], [0.104, 0.319, 10.205], [7.969, 9.857, 1.65], [0.363, 4.547, 7.414], [9.777, 3.761, 9.758], [1.943, 1.212, 5.411], [9.967, 1.49, 4.75], [7.632, 1.677, 0.092], [4.732, 6.108, 9.691], [0.627, 9.849, 7.032], [2.397, 1.347, 2.607], [4.9, 3.254, 3.158], [2.19, 9.056, 9.161], [2.846, 6.388, 7.338], [5.513, 1.801, 8.961], [8.773, 9.429, 9.558], [6.605, 7.382, 8.024], [4.856, 8.661, 2.439], [2.899, 7.101, 1.046], [2.499, 10.161, 0.842], [8.413, 9.592, 6.701], [7.3, 4.311, 4.197], [6.074, 7.97, 5.015], [9.584, 4.771, 1.486], [10.724, 2.286, 1.727], [3.313, 6.124, 4.36], [3.172, 0.721, 8.301], [5.655, 10.51, 6.872], [8.897, 6.732, 9.788], [5.564, 6.036, 2.747], [8.515, 1.527, 8.124], [4.908, 2.403, 5.851], [2.271, 2.122, 10.741], [6.935, 7.275, 0.681], [10.092, 4.188, 4.24], [3.175, 3.558, 8.14], [0.87, 7.421, 5.763], [7.92, 2.03, 2.992], [1.206, 5.529, 10.17], [0.008, 7.62, 8.222]], "Sn": [[1.254, 0.227, 8.604], [3.602, 2.656, 1.614], [3.624, 10.342, 2.499], [1.941, 8.146, 7.372], [7.217, 8.204, 9.678], [9.886, 8.305, 6.313]], "Zn": [[8.207, 5.617, 0.401], [2.346, 5.926, 2.599], [8.747, 2.818, 1.364], [10.407, 5.592, 8.935], [9.93, 5.06, 6.045], [8.902, 0.605, 9.791], [9.015, 0.697, 6.411], [1.721, 3.022, 6.91], [1.13, 10.311, 5.013], [1.78, 5.741, 5.676], [6.576, 0.134, 0.813], [5.34, 10.622, 8.71]]}}, "structure_relaxed_by_dft": {"cubic_cell_side_angstrom": 10.747, "positions_angstrom": {"Ga": [[8.582, 2.927, 4.686], [10.072, 8.19, 9.861], [5.863, 5.718, 8.198], [6.377, 3.027, 10.244], [9.722, 3.01, 8.069], [2.102, 8.451, 0.163], [6.318, 4.415, 2.625], [9.714, 5.63, 3.083], [6.752, 9.518, 5.837], [3.663, 2.281, 9.331], [1.027, 0.766, 1.069]], "In": [[0.4, 8.507, 2.786], [0.97, 2.541, 3.852], [4.225, 4.233, 5.101], [3.79, 0.541, 6.131], [0.599, 3.88, 0.498], [6.04, 1.378, 3.949], [9.009, 0.153, 3.217], [4.924, 6.89, 0.952], [6.635, 2.635, 7.213], [6.997, 8.365, 2.771], [2.907, 5.333, 9.11], [7.106, 6.157, 5.175], [4.0, 8.081, 4.525]], "O": [[10.159, 9.318, 4.536], [3.285, 9.115, 6.238], [4.954, 0.95, 1.688], [7.021, 4.133, 0.948], [6.727, 4.153, 8.769], [7.217, 10.144, 4.131], [2.179, 4.051, 2.078], [8.374, 6.876, 3.434], [0.58, 6.509, 3.081], [8.841, 6.609, 6.208], [5.641, 5.18, 6.401], [0.333, 8.165, 0.605], [7.412, 1.635, 5.544], [4.54, 3.381, 0.011], [0.456, 1.842, 7.781], [4.529, 10.709, 4.245], [0.09, 10.485, 2.321], [8.637, 3.647, 6.578], [2.108, 3.882, 5.166], [2.304, 9.153, 3.599], [5.826, 9.579, 10.174], [0.097, 0.287, 10.187], [7.962, 9.845, 1.641], [0.345, 4.515, 7.41], [9.743, 3.753, 9.763], [1.946, 1.23, 5.407], [9.966, 1.48, 4.745], [7.611, 1.676, 0.097], [4.734, 6.117, 9.67], [0.638, 9.829, 7.007], [2.393, 1.34, 2.608], [4.885, 3.261, 3.155], [2.19, 9.028, 9.146], [2.841, 6.353, 7.316], [5.499, 1.788, 8.964], [8.745, 9.421, 9.54], [6.578, 7.399, 7.974], [4.856, 8.657, 2.419], [2.905, 7.06, 1.04], [2.495, 10.129, 0.837], [8.406, 9.573, 6.708], [7.295, 4.313, 4.189], [6.07, 7.96, 5.005], [9.569, 4.765, 1.482], [10.701, 2.277, 1.727], [3.328, 6.11, 4.346], [3.18, 0.696, 8.299], [5.654, 10.523, 6.879], [8.874, 6.72, 9.738], [5.579, 6.063, 2.743], [8.492, 1.526, 8.108], [4.899, 2.399, 5.848], [2.255, 2.11, 10.72], [6.947, 7.268, 0.674], [10.084, 4.171, 4.233], [3.166, 3.552, 8.115], [0.881, 7.41, 5.745], [7.904, 2.032, 2.986], [1.199, 5.524, 10.148], [0.021, 7.611, 8.206]], "Sn": [[1.252, 0.211, 8.591], [3.594, 2.652, 1.616], [3.616, 10.323, 2.494], [1.963, 8.122, 7.351], [7.196, 8.191, 9.644], [9.879, 8.293, 6.312]], "Zn": [[8.203, 5.597, 0.373], [2.364, 5.906, 2.595], [8.73, 2.81, 1.353], [10.383, 5.597, 8.909], [9.912, 5.048, 6.032], [8.874, 0.605, 9.776], [9.018, 0.691, 6.404], [1.712, 3.009, 6.888], [1.095, 10.33, 4.993], [1.765, 5.734, 5.618], [6.556, 0.127, 0.802], [5.238, 10.58, 8.711]]}}, "run_times": ["melt and quench on the learned potential PET-MAD-S 1.6 (with VASP's single points, to correct its pressure), 6 runs (99 to 102 atoms): 2,239 to 25,168 s each on 16 vCPUs (AMD EPYC, Intel Xeon).", "r²SCAN+rVV10 relaxation in VASP, 6 runs (99 to 102 atoms): 775 to 10,910 s each on 16 vCPUs (AMD EPYC, Intel Xeon).", "r²SCAN response to a field in VASP, 4 runs (99 to 102 atoms): 1,235 to 3,379 s each on 16 vCPUs (AMD EPYC, Intel Xeon).", "r²SCAN+rVV10 force constants in VASP, 4 runs (99 to 102 atoms): 1,390 to 2,870 s each on 16 vCPUs (AMD EPYC, Intel Xeon).", "r²SCAN+rVV10 elastic constants in VASP, 6 runs (99 to 102 atoms): 2,197 to 4,259 s each on 16 vCPUs (AMD EPYC, Intel Xeon).", "HSE06 levels in VASP, 4 runs (99 to 102 atoms): 388 to 445 s each on 16 vCPUs (AMD EPYC).", "r²SCAN optical spectrum in VASP, 4 runs (99 to 102 atoms): 1,379 to 1,997 s each on 16 vCPUs (AMD EPYC, Intel Xeon)."]}